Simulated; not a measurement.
{"formula": "Cs2HfF6", "space_group": "P-3m1", "property": "orbital make-up of the electronic states", "method": {"name": "r²SCAN, with Löwdin's projections of the states", "program": "our DFT code", "known_error": "In our tests on 61 crystals, our DFT code and VASP agreed within 0.05 eV on a centre and 1 point on a share nine times in ten, but another choice of orbitals often changes a share by 10 to 60% of itself, and typically moves a centre by 0.1 eV, or by 0.3 for an early metal's d and 0.7 for a metal's p."}, "notes": ["Our DFT code projects the states on free atoms' orbitals, made orthogonal by Löwdin's method, and our own script averages over energy, so counts and shares are approximate.", "A shell's centre is the mean energy of the middle 80% of its filled states, over all its element's atoms, and its marks are the means around their 10% and 90% points. Its count includes its share of the bonds, so a formally empty shell has one too.", "What a shell has below the lowest energy that is counted, as in the 2s bands of N, O and F, is left out, so its count can be short.", "Energies are from the valence-band top, and states are counted down to −12 eV, or −17 for Cs 5p. A shell may have gaps between its marks, so its centre is a mean and needn't be a level. Weight in a distant band can pull a mark far out, and the centre too.", "The shares of the highest filled and the lowest empty state are means over any states that are degenerate with them. Those within 0.3 eV can differ, since a flatter band nearby can outweigh that state.", "The rest of the states lies in shells that aren't named, such as most elements' outer s, or in no orbital, as between the atoms. At the lowest empty state it is so large that the named shells are a poor description. Most metals' empty p shells aren't projected on, so their neighbours' counts and shares take in part of that weight.", "The empty d shell of Cs isn't projected on, so the other atoms' shares take in part of that weight.", "These states are calculated without spin–orbit coupling, which would split Cs 5p and Hf 5d.", "The remaining notes are on the crystal's structure and ground state.", "The gap of a halide in r²SCAN is typically 25 to 35% too narrow, by our tests."], "caution": "The crystal's structure or ground state is in some doubt; see the notes after the results.", "structure": {"cell": {"a": 6.382, "c": 4.982}, "sites": [["Cs", "2d", "1/3", "2/3", 0.3033], ["Hf", "1a", 0, 0, 0], ["F", "6i", 0.1514, 0.8486, 0.7778]], "relaxed_in": "r²SCAN", "starting_structure": "a measured one from the Crystallography Open Database"}, "values": {"filled_shells": {"Cs 5p": {"electrons_per_atom": 5.9, "centre_eV": -3.83, "lower_mark_eV": -4.2, "upper_mark_eV": -2.4}, "Hf 5d": {"electrons_per_atom": 1.5, "centre_eV": -1.8, "lower_mark_eV": -3.0, "upper_mark_eV": -1.4}, "F 2p": {"electrons_per_atom": 5.6, "centre_eV": -0.84, "lower_mark_eV": -2.2, "upper_mark_eV": -0.1}}, "shares_within_0.3_eV_of_the_valence_band_top_percent": {"F 2p": 97, "the rest": 2}, "shares_within_0.3_eV_of_the_conduction_band_bottom_percent": {"Hf 5d": 69, "F 2p": 14, "the rest": 17}, "shares_of_the_highest_filled_state_percent": {"F 2p": 96, "the rest": 4}, "shares_of_the_lowest_empty_state_percent": {"Hf 5d": 28, "F 2p": 6, "the rest": 65}}, "ground_state": {"method": "r²SCAN", "program": "our DFT code", "energy_above_hull_meV_per_atom": 0, "magnetic_order": "none"}, "notes_on_the_results": {"notes": ["The highest energy at which Cs 5p holds most of the states is −3.49 eV, and the next band begins 1.25 eV above that.", "The remaining notes are on the crystal's structure and ground state.", "Learned potentials relaxed some other structures of this formula and put them higher, and DFT didn't calculate them, so one may still be lower."]}, "run_times": {"this_property": ["Our DFT code, r²SCAN single point with density of states (9 atoms, 5×5×5 k-mesh, 1,100-point k-mesh for the density of states): 9 s on 16 vCPUs (AMD EPYC)."]}}